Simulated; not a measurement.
{"property": "capture of carriers at a defect's level", "host": "polar orthorhombic HfO₂", "formula": "HfO2", "space_group": "Pca2_1", "defect": "Mg on a site of Hf", "symbol": "Mg_Hf", "level": "(0/-1)", "series": ["Capture at the levels of Mg_Hf in polar orthorhombic HfO₂", "Capture at the (0/-1) level of Mg_Hf in polar orthorhombic HfO₂, alone and with a neighbouring defect", "Capture at the (0/-1) level of defects on a site of Hf in polar orthorhombic HfO₂", "Capture at the (0/-1) level of Mg on a cation's site, in several hosts"], "method": "Every value is calculated by DFT, and not measured, in our plane-wave PAW DFT code. Each is under its method's name: the screened hybrid HSE06; DD-r²SCAN, which is r²SCAN with a share of 1/ε∞ = 0.212 of unscreened exact exchange; the middle-range hybrid HISS; or plain r²SCAN, whose gap is too narrow. The cell has 144 sites, on r²SCAN's lattice, with one mean-value k-point and smooth cutoffs centred on 510 eV (HSE06 and HISS) and 540 eV (DD-r²SCAN and r²SCAN). Each charge's start came from a search of many sites, shapes and spins in r²SCAN and HSE06, on an earlier build. HSE06 relaxed those starts. To find two states that a downhill path joins, one charge's structure is then given the other charge and relaxed. Each method relaxed both states at those spins, and followed each along the line through the minima, with closed shells kept unpolarised. Lower electronic states were searched for at both minima's structures, and not at the other points. The points take a looser SCF tolerance than the default, which moved a test's energy by under 0.2 meV. Where the carrier leaves its orbital on the defect, the difference of the two curves is extended as a straight line. Levels have Kumagai and Oba's correction (Phys. Rev. B 89, 195205), and count from that method's own band edges. The ions beyond the cell are added, as a second vibration that a point charge displaces, to the relaxation energies, Huang–Rhys factors, light, barriers and cross-sections. Cross-sections follow Alkauskas, Yan and Van de Walle (Phys. Rev. B 90, 075202), on each method's anharmonic curves. All take HSE06's electron–phonon coupling with the bands within 26 meV of the edge, uncorrected for the cell's charge, and a point charge's Sommerfeld factor at HSE06's harmonic mean mass. That analysis is by our own code. There is no spin–orbit coupling, dispersion term, vibrational entropy or narrowing of the gap by vibrations.", "lab_check": {"result": "This kind missed most of the marks that were set before it was compared with measurements. Only its levels passed. The figures are HSE06's, mostly for Si, Ge and GaN, and no gate oxide or silicon nitride was checked.", "levels": "Passed in HSE06 and DD-r²SCAN, and missed in the other two. 55 of 57 were found, and missed by 0.13 eV on average (10% of the gap), and by up to 0.67. DD-r²SCAN's missed by 0.13, HISS's by 0.18 and r²SCAN's by 0.28. Differences within a host missed by 0.14 eV, which is 90% of their mean size, though those over 0.2 eV had the right sign in 93% of pairs. The only three in oxides (Ga₂O₃ and ZnO) were all about 0.4 eV too shallow (34 to 71% of their depth). HSE06's gaps of GaN and AlN are 8% too narrow, and the other hybrids' 5 to 16% too wide. Oxides' gaps may be further off.", "relaxation_energies": "Missed. 20 were too large by 0.17 eV on average (53% of the measured mean), as an offset and not a factor, and the other hybrids' were larger still. In GaN about 0.07 eV of that comes from how the measured ones are defined. Changes within a host were good to 28%, and those over 0.1 eV had the right sign in 96% of pairs. Ten phonon energies were 37% too low, largely as they leave out the ions beyond the cell.", "light": "Missed. All 16 energies were too low, by 0.45 eV on average (17%; DD-r²SCAN's missed by 12% and HISS's by 11%) and by up to 1.3 in ZnO, though changes over 0.2 eV within a host all had the right sign. Ten widths in GaN were within 11% on average, but their order was unreliable.", "cross_sections": "Missed badly. 30 of 44 got a value. The 16 that release under three times their relaxation energy were off by a median factor of 10, and by up to 10⁵. The other 14 were off by a median factor of about 6,000, and by up to 10¹⁰ or more, nearly all too low, as were all 7 at attractive centres.", "barriers": "Missed. The cross-sections' own had a value for only 11, which missed by 0.02 eV on average, or as much as their size. Of the 16 classical barriers on the curves, 8 were under 0.1 eV, and the rest were 0.12 to 2.3 eV. So a high barrier or a small cross-section here doesn't show that the real capture is slow."}, "known_error": "A random sample, of 69 levels of 25 defects, was repeated in HSE06 in a cell about twice as large, at one k-point. In gaps over 2 eV the levels moved by 0.3% of the gap on average, the relaxation energies by 1.5% of their mean and the barriers by 5% of theirs. In narrower gaps those were 1.3%, 7% and 27%, the last mostly in a few cases. Cross-sections typically moved under twofold, but at worst by over 10⁵ (in Ge). By the later, fuller set of those repeats, about one in nine distances between the minima, and one in seven Huang–Rhys factors, moved by 10% or more. Searching 26 crossings in all coordinates changed their barriers by about 20% of their mean, and lowered 5 by over 0.1 eV. In a small cell, VASP's HSE06 repeated 172 sums of the two relaxation energies to 0.3% of their mean in the wider gaps, and to 0.5% in the narrower. In one more it ended in another electronic state, and was 55% higher. A barrier that rests on an extended curve is rough. Searching 61 defects again, with three times the random moves, found a lower state at 7 of their 183 stable charges (4%).", "definitions": "Q is the mass-weighted distance along the straight line from the higher charge's minimum (x = 0) to the lower's (x = 1). A charge's relaxation energy is its energy at the other's structure above its own minimum. Its phonon energy is from the cell's curvature along Q about that minimum, and its Huang–Rhys factor counts the phonons in its relaxation. A barrier on the curves is the least classical energy at which the two states meet, with the carrier at its band's edge. Tunnelling or a crossing off the line can make a real activation energy far lower, and a repulsive centre's field adds to it. Marcus's is (released − λ)²/4λ, for the mean relaxation energy λ, where the two are within twofold. A capture is inverted if it releases more than the final charge's relaxation energy. Light's energies are vertical ones, between the level and that band's edge. They're given where they lie in the gap and both charges keep the carrier on the defect, and don't show that it glows. A width is at half height, for a Gaussian. It takes one vibration along the line for all those in the cell, and so is narrower than they would give wherever soft and stiff ones both take part. A cross-section is for direct capture by many phonons alone, into one final structure, and is the coefficient over √(3kT/m), with the density-of-states mass. It leaves out capture through excited or hydrogen-like states, other vibrations, Auger capture and light, so a real one can be far larger. The carrier is taken to be in its band, though many oxides trap holes by themselves. A host's atom between the sites, with an empty site beside it, has sometimes just swung aside by about 1 Å, with its bonds whole. A small v is a vacancy.", "notes_with_values_in_HSE06_unless_they_name_another_method": ["Some of these results are doubtful; see the notes after them."], "band_gap_eV": {"HSE06": 6.09, "DD-r²SCAN": 6.88, "HISS": 6.97, "r²SCAN": 4.94}, "level_above_valence_band_eV": {"HSE06": 1.7, "DD-r²SCAN": 1.84, "HISS": 2.2, "r²SCAN": 0.65}, "distance_between_the_minima_u½Å": {"HSE06": 5.87, "DD-r²SCAN": 5.85, "HISS": 5.88, "r²SCAN": 5.74}, "longest_move_of_an_atom_Å": {"HSE06": 0.94, "DD-r²SCAN": 0.93, "HISS": 0.96, "r²SCAN": 0.9}, "part_of_each_relaxation_energy_from_ions_beyond_the_cell_eV": 0.29, "states": [{"charge": 0, "net_spin_μB": 0, "structure_in_HSE06": "One Mg lies 0.31 Å from a 7-fold site of Hf, with 7 O at 1.97 to 2.35 Å. Of the host's other atoms, these have drawn together: O–O from 2.72 to 1.46 Å. Of the host's other atoms, these have drawn apart: Hf–O from 2.14 to 3.24 Å.", "relaxation_is_a_rough_one_from_an_extended_curve_in": "HSE06, DD-r²SCAN, HISS and r²SCAN", "relaxation_energy_eV": {"HSE06": 3.06, "DD-r²SCAN": 2.99, "HISS": 3.8, "r²SCAN": 1.88}, "phonon_energy_meV": {"HSE06": 75, "DD-r²SCAN": 74, "HISS": 82, "r²SCAN": 65}, "Huang_Rhys_factor": {"HSE06": 41.0, "DD-r²SCAN": 40.0, "HISS": 46.0, "r²SCAN": 28.0}}, {"charge": -1, "net_spin_μB": 1, "structure_in_HSE06": "One Mg lies on a 7-fold site of Hf, with 7 O at 2.09 to 2.50 Å.", "relaxation_energy_eV": {"HSE06": 4.25, "DD-r²SCAN": 4.53, "HISS": 4.74, "r²SCAN": 4.04}, "phonon_energy_meV": {"HSE06": 33, "DD-r²SCAN": 34, "HISS": 36, "r²SCAN": 30}, "Huang_Rhys_factor": {"HSE06": 120.0, "DD-r²SCAN": 130.0, "HISS": 130.0, "r²SCAN": 130.0}}], "electron_capture": {"reaction": "Mg_Hf(0) + e⁻ → Mg_Hf(-1)", "centre": "neutral", "energy_released_eV": {"HSE06": 4.38, "DD-r²SCAN": 5.03, "HISS": 4.77, "r²SCAN": 4.29}, "barrier_rests_on_an_extended_curve_in": "HSE06, DD-r²SCAN, HISS and r²SCAN", "barrier_on_the_curves_eV": {"HSE06": 0.0, "DD-r²SCAN": 0.01, "HISS": 0.0, "r²SCAN": 0.01}, "Marcus's_barrier_eV": {"HSE06": 0.04, "DD-r²SCAN": 0.11, "HISS": 0.01}, "emitted_light_eV": {"HSE06": 0.14, "DD-r²SCAN": 0.5, "r²SCAN": 0.25}, "no_cross_section": "No usable electron–phonon coupling was obtained."}, "hole_capture": {"reaction": "Mg_Hf(-1) + h⁺ → Mg_Hf(0)", "centre": "attractive", "energy_released_eV": {"HSE06": 1.7, "DD-r²SCAN": 1.84, "HISS": 2.2, "r²SCAN": 0.65}, "Marcus's_barrier_eV": {"HSE06": 0.26, "DD-r²SCAN": 0.24, "HISS": 0.25}, "absorbed_light_that_frees_the_carrier_eV": {"HSE06": 5.95, "DD-r²SCAN": 6.37, "HISS": 6.94, "r²SCAN": 4.69}, "doubts_on_the_cross_section": "The coupling was taken at a minimum beyond the stretch over which the curves follow one orbital, so it may be another orbital's. An attractive centre often captures much faster through its hydrogen-like states.", "direct_multiphonon_cross_section_at_300_K_cm²": {"HSE06": 1.3e-20, "DD-r²SCAN": 1.8e-20, "HISS": 4e-22, "r²SCAN": 4.7e-22}, "its_range_among_the_hybrids_in_decades": 1.7, "in_HSE06": {"coupling_eV_per_u½Å": 0.019, "coupling_taken_at": "Mg_Hf(0)", "Sommerfeld_factor_at_300_K": 10.0, "coefficient_at_300_K_cm³_per_s": 8e-14, "cross_section_cm²": {"150 K": "under 1e-24", "450 K": 1.3e-18}, "its_activation_energy_near_300_K_eV": 0.35}}, "agreement_between_methods": {"the_level_lies": {"in the gap's lower half": "HSE06, DD-r²SCAN, HISS and r²SCAN"}, "the_lower_barrier_on_the_curves_is": {"the electron's": "HSE06, DD-r²SCAN, HISS and r²SCAN"}, "the_electron's_capture_is": {"inverted": "HSE06, DD-r²SCAN, HISS and r²SCAN"}, "the_hole's_capture_is": {"not inverted": "HSE06, DD-r²SCAN, HISS and r²SCAN"}, "range_of_λ_among_the_hybrids_as_percent_of_its_mean": 16}, "atoms_in_HSE06": {"orbital_that_takes_the_carrier": "By Löwdin's projections at x = 0.5 and one k-point, which can make like atoms differ, it has 46% on O2 (mostly p) and 33% on O6 (mostly p), and 3% on the half of the atoms that is furthest from the defect.", "bonds_and_near_distances_that_change_most_Å_from_0_to_-1": ["O6–O2 1.461 → 2.659", "Hf4–O2 3.240 → 2.265", "Hf3–O6 2.882 → 3.226", "Hf1–O6 2.288 → 2.076", "O6–Mg1 2.318 → 2.148", "Hf2–O6 2.152 → 1.989"], "columns": "atom | place at x = 0, in Å from the defect's middle | move to x = 1, in Å | moments at x = 0 and 1, in μB | Bader charges likewise", "nearest_atoms": ["Mg1 | 0.00 0.00 0.00 | -0.10 0.18 -0.05 | 0.00 0.01 | 1.77 1.77", "O1 | 1.43 -0.79 1.10 | -0.03 0.04 -0.04 | 0.00 0.00 | -1.43 -1.42", "O2 | -0.05 1.68 -1.04 | 0.93 0.14 0.12 | 0.00 0.80 | -0.77 -0.88", "O3 | -1.25 -1.18 1.12 | -0.01 0.02 0.00 | 0.00 0.00 | -1.43 -1.42", "O4 | -1.11 -1.13 -1.48 | 0.00 -0.06 0.01 | 0.00 0.00 | -1.43 -1.43", "O5 | -0.55 1.22 1.76 | 0.00 0.03 -0.03 | 0.00 0.01 | -1.39 -1.40", "O6 | -1.49 1.45 -1.03 | -0.23 -0.17 0.10 | 0.00 0.04 | -0.81 -1.39", "O7 | 1.63 -0.82 -1.49 | 0.02 -0.01 -0.03 | 0.00 0.02 | -1.40 -1.38", "Hf1 | -2.25 0.18 -2.77 | 0.01 0.07 0.11 | 0.00 0.00 | 2.78 2.78", "O8 | 3.36 1.26 -0.90 | 0.05 -0.01 0.00 | 0.00 0.06 | -1.39 -1.36", "Hf2 | -2.65 3.04 -0.16 | 0.04 -0.15 -0.02 | 0.00 0.00 | 2.77 2.77", "Hf3 | 0.22 2.93 -2.81 | 0.10 0.01 0.02 | 0.00 0.01 | 2.77 2.77", "Hf4 | 2.76 2.99 -0.08 | -0.09 -0.02 -0.06 | 0.00 0.00 | 2.75 2.77"]}, "curves_in_HSE06": {"columns": "x | Q in u½Å | the cell's energy in eV above its own minimum, of Mg_Hf(0) | of Mg_Hf(-1). Brackets mark a point that the curve leaves out, as one charge's electrons are changing their state there or before it, and a dash one that wasn't obtained.", "points": ["-0.27 | -1.59 | 2.665 | –", "-0.21 | -1.26 | 1.453 | –", "-0.15 | -0.90 | 0.633 | –", "-0.10 | -0.62 | 0.264 | (4.660)", "0.00 | 0.00 | 0.000 | (3.953)", "0.12 | 0.73 | 0.228 | 2.737", "0.25 | 1.47 | 0.710 | 1.698", "0.38 | 2.20 | 1.253 | 1.026", "0.50 | 2.94 | 1.747 | 0.617", "0.62 | 3.67 | 2.124 | 0.369", "0.75 | 4.41 | 2.352 | 0.198", "0.88 | 5.14 | (2.454) | 0.062", "1.00 | 5.87 | (2.506) | 0.000", "1.20 | 7.04 | (2.690) | 0.214", "1.32 | 7.78 | (3.029) | 0.630", "1.46 | 8.60 | (3.779) | 1.451", "1.59 | 9.35 | (4.981) | 2.681"]}, "host_crystal": {"primitive_cell_Å": ["0.0000 5.0301 0.0000", "0.0000 0.0000 5.0588", "5.2461 0.0000 0.0000"], "supercell_matrix": [[-2, 1, -1], [1, -2, -1], [-1, -2, 1]], "nearest_image_Å": 12.4, "means_over_directions_in_r²SCAN": {"optical_permittivity": 4.71, "static_permittivity": 21.6, "mean_longitudinal_optical_phonon_meV": 81}, "masses_of_one_band_and_valley_in_HSE06": {"electron": {"density_of_states": 1.9, "harmonic_mean": 1.8}, "hole": {"density_of_states": 3.5, "harmonic_mean": 1.9}}}, "notes_on_the_results": {"notes_with_values_in_HSE06_unless_they_name_another_method": ["Mg_Hf(-1) is never the lowest charge (a negative U), by at least 0.29 eV: 0 and -2 are equal at 1.41 eV from the valence band's edge.", "When the search's Mg_Hf(0), which is 0.53 eV above the lowest, was given an electron, it relaxed to a state 0.31 eV above the lowest Mg_Hf(-1).", "In HSE06, DD-r²SCAN and HISS the carrier changes its orbital on the defect between the minima. The curves keep to one orbital, so barriers beyond that change are less sure.", "In HSE06, DD-r²SCAN, HISS and r²SCAN an atom moves by over 0.6 Å, so one straight vibration describes the change only roughly."]}, "run_times": ["HSE06 relaxation and search for lower electronic states in our DFT code, 4 runs (144 atoms): 28 to 43 s each on one H100.", "HSE06 in our DFT code: both charges' relaxations, the points of both curves, and the searches for lower electronic states (144 atoms): 322 s on one H100.", "HSE06 relaxation of the perfect supercell, and band edges in the primitive cell, in our DFT code (144 atoms): 20 s on one H200.", "HSE06 electron–phonon couplings with the band edges in our DFT code (144 atoms): 85 s on one H100.", "DD-r²SCAN in our DFT code: both charges' relaxations, the points of both curves, and the searches for lower electronic states (144 atoms): 389 s on one H100.", "DD-r²SCAN relaxation of the perfect supercell, and band edges in the primitive cell, in our DFT code (144 atoms): 23 s on one H200.", "HISS in our DFT code: both charges' relaxations, the points of both curves, and the searches for lower electronic states (144 atoms): 418 s on one H100.", "HISS relaxation of the perfect supercell, and band edges in the primitive cell, in our DFT code (144 atoms): 46 s on one H200.", "r²SCAN in our DFT code: both charges' relaxations, the points of both curves, and the searches for lower electronic states (144 atoms): 1,472 s on 32 vCPUs (AMD EPYC 9755).", "r²SCAN relaxation of the perfect supercell, and band edges in the primitive cell, in our DFT code (144 atoms): 34 s on 32 vCPUs (AMD EPYC)."]}